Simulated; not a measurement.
{"formula": "C11H19Cl2NO3RuS2", "space_group": "P-1", "property": "spin–orbit splittings at the band edges", "method": {"name": "r²SCAN with spin–orbit coupling", "program": "dft", "known_error": "In our tests on 11 semiconductors with no atom heavier than tellurium, r²SCAN's split-off energies were typically 5% under the measured ones (in Carrier and Wei, arXiv:cond-mat/0403409), while its gaps are usually too narrow, and its spin splittings have had only one test against measurement (Sakano et al., arXiv:1205.3005)."}, "notes": ["The bands, and so the gap, were made self-consistent with spin–orbit coupling, with no atom moved.", "The crystal has an inversion, which with time reversal keeps every level twofold, so no band's spins are split.", "Coordinates of k are in the reciprocal axes of the conventional cell."], "caution": "The crystal's structure or ground state is in some doubt; see the notes after the results.", "structure": {"cell": {"a": 8, "b": 8.135, "c": 14.222, "alpha": 84.23, "beta": 80.31, "gamma": 64.07}, "sites": [["N", "2i", 0.1237, 0.1786, 0.1069], ["H", "2i", 0.0677, 0.3054, 0.6202], ["H", "2i", 0.0806, 0.1342, 0.8438], ["H", "2i", 0.0821, 0.6694, 0.5402], ["H", "2i", 0.1015, 0.5716, 0.8942], ["H", "2i", 0.1234, 0.6252, 0.2837], ["H", "2i", 0.1386, 0.5865, 0.0645], ["H", "2i", 0.1485, 0.496, 0.3942], ["H", "2i", 0.1825, 0.9171, 0.4652], ["H", "2i", 0.2526, 0.6605, 0.6101], ["H", "2i", 0.2696, 0.4526, 0.5652], ["H", "2i", 0.3274, 0.8826, 0.9261], ["H", "2i", 0.3569, 0.048, 0.5966], ["H", "2i", 0.359, 0.789, 0.3722], ["H", "2i", 0.3828, 0.0944, 0.7128], ["H", "2i", 0.4266, 0.8311, 0.4791], ["H", "2i", 0.3923, 0.3693, 0.8737], ["H", "2i", 0.3992, 0.8748, 0.6909], ["H", "2i", 0.4171, 0.2893, 0.9961], ["H", "2i", 0.4286, 0.6266, 0.069], ["Ru", "2i", 0.1876, 0.1749, 0.2458], ["C", "2i", 0.0104, 0.6891, 0.937], ["C", "2i", 0.0298, 0.7, 0.0314], ["C", "2i", 0.0513, 0.5795, 0.3448], ["C", "2i", 0.0923, 0.1462, 0.9174], ["C", "2i", 0.1763, 0.5886, 0.5915], ["C", "2i", 0.2289, 0.0055, 0.9633], ["C", "2i", 0.2412, 0.0254, 0.0575], ["C", "2i", 0.324, 0.8836, 0.4291], ["C", "2i", 0.3815, 0.8867, 0.1115], ["C", "2i", 0.4257, 0.9903, 0.6598], ["C", "2i", 0.49, 0.2971, 0.9246], ["O", "2i", 0.173, 0.4402, 0.7642], ["O", "2i", 0.2801, 0.215, 0.4585], ["O", "2i", 0.3886, 0.9273, 0.1925], ["S", "2i", 0.038, 0.5599, 0.6991], ["S", "2i", 0.3279, 0.0923, 0.3773], ["Cl", "2i", 0.0095, 0.9772, 0.7017], ["Cl", "2i", 0.378, 0.332, 0.1778]], "relaxed_in": "r²SCAN+rVV10", "starting_structure": "a measured one from the Crystallography Open Database"}, "values": {"r²SCAN_gap_without_the_coupling_eV": 1.25, "r²SCAN_gap_with_the_coupling_eV": 1.23, "valence_top_at": "near k = (0.17, 0, 0)", "conduction_bottom_at": "zone-boundary point k = (0.5, 0.5, 0)", "valence_spin_splitting_meV": 0, "valence_spin_splitting_coefficient_α_eV_Å": 0, "conduction_spin_splitting_meV": 0, "conduction_spin_splitting_coefficient_α_eV_Å": 0}, "ground_state": {"method": "r²SCAN+rVV10", "program": "dft", "energy_above_hull_meV_per_atom": 217, "magnetic_order": "none"}, "notes_on_the_results": {"notes": ["Without the coupling, neither edge is a threefold level that lies clear of the other bands, so no split-off energy is given.", "The remaining notes are on the crystal's structure and ground state.", "In our tests on crystals of molecules, so narrow a gap in r²SCAN+rVV10 was typically 25 to 40% narrower than HSE06's."]}, "run_times": {"this_property": ["r²SCAN single point, 2 runs (78 atoms): 16 s (18 k-points) and 62 s (60 k-points) on 16 vCPUs (Intel Xeon).", "r²SCAN single point with band energies, 3 runs (78 atoms, 18 k-points): from 34 s (bands at 15 k-points) to 1.7 min (bands at 96 k-points) on 16 vCPUs (Intel Xeon), summing to 3.0 min.", "r²SCAN+SOC single point with band energies (78 atoms, 18 k-points, with a search for the band edges over many further k-points): 64 s on 16 vCPUs (Intel Xeon).", "Together these used 86 vCPU-minutes."]}}